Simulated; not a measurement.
{"formula": "Cd3Ga2Cl8", "space_group": "C2/m", "property": "Bader charges", "method": {"name": "r²SCAN+rVV10, with Bader's analysis of the density", "program": "our DFT code", "known_error": "In our tests on over 100 crystals, our DFT code's and VASP's mean charges of an element differed by 0.01 e in the median, and by about 0.3 e at most, in perchlorates, where our DFT code's match a calculation with all the electrons."}, "notes": ["A Bader charge is not an oxidation state: in a salt it's usually smaller, and in an alloy it also counts how the atoms share the space.", "Our own script averages the atoms' charges, and gives any maximum of the density on a bond between two like atoms of a non-metal or metalloid to those atoms.", "The remaining notes are on the crystal's structure and ground state.", "The gap of a halide in r²SCAN+rVV10 is typically 25 to 35% too narrow, by our tests."], "structure": {"cell": {"a": 13.896, "b": 7.727, "c": 6.608, "beta": 90.26}, "sites": [["Cd", "2a", 0, 0, 0], ["Cd", "4h", 0, 0.2555, 0.5], ["Ga", "4i", 0.2863, 0, 0.9911], ["Cl", "4i", 0.1044, 0, 0.3367], ["Cl", "4i", 0.3885, 0, 0.641], ["Cl", "8j", 0.1048, 0.24, 0.8289]], "relaxed_in": "r²SCAN+rVV10", "starting_structure": "a calculated one from the Alexandria database"}, "values": {"mean_charges_e": {"Cd": 1.22, "Ga": 0.76, "Cl": -0.65}, "mean_basin_volumes_Å3": {"Cd": 15.8, "Ga": 25.0, "Cl": 30.8}}, "ground_state": {"method": "r²SCAN+rVV10", "program": "our DFT code", "energy_above_hull_meV_per_atom": 86, "magnetic_order": "none"}, "notes_on_the_results": {"notes": ["The basins leave out 3% of the cell, where the density is under 0.001 electrons per bohr³."]}, "run_times": {"this_property": ["Our DFT code, r²SCAN+rVV10 single point with Bader charges (13 atoms, 120 k-points): 18 s on 16 vCPUs (Intel Xeon)."]}}